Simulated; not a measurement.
{"formula": "La4GeBiN", "space_group": "Cmcm", "property": "a calculation that gave no result", "of": {"calculation": "magnetocrystalline anisotropy", "settings": {"functional": "r2SCAN", "self-consistent": false}}, "method": {"name": "magnetocrystalline anisotropy, for the crystal as relaxed in r²SCAN+rVV10", "program": "dft"}, "notes": ["The remaining notes are on the crystal's structure and ground state.", "r²SCAN+rVV10 can give a metal moments that are too large, or that the real one lacks, and can choose the wrong order."], "structure": {"cell": {"a": 6.813, "b": 17.512, "c": 6.806}, "sites": [["La", "4c", 0, 0.065, 0.25], ["La", "4c", 0, 0.416, 0.25], ["La", "8d", 0.25, 0.25, 0], ["Ge", "4c", 0, 0.8857, 0.25], ["Bi", "4c", 0, 0.6082, 0.25], ["N", "4c", 0, 0.2798, 0.25]], "relaxed_in": "r²SCAN+rVV10", "starting_structure": "a calculated one from the Alexandria database"}, "ground_state": {"method": "r²SCAN+rVV10", "program": "dft", "energy_above_hull_meV_per_atom": 81, "magnetic_order": "ferromagnetic"}, "notes_on_the_results": {"notes": ["The anisotropy is not settled, since the spins' response to spin–orbit coupling could not be solved."]}, "run_times": {"this_calculation": ["r²SCAN single point with force-theorem magnetic anisotropy, stopped by an error (14 atoms, 162 k-points, spin-polarised): 3.5 min on 16 vCPUs (Intel Xeon)."]}}